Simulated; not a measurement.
{"formula": "CuTa2O6", "space_group": "P-1", "property": "lattice thermal conductivity", "of": {"temperature_K": 300}, "method": {"name": "the phonons' Boltzmann equation with three-phonon, four-phonon and isotope scattering but none by spins, and wave-like tunnelling between branches, on forces from r²SCAN", "program": "The DFT code, phono3py 4.13 and FourPhonon 1.3, with our own scripts for the force constants", "known_error": "In our test of r²SCAN near 300 K on 44 crystals that are bonded in three dimensions, it lay typically 13% above single crystals' measured values and 50% above polycrystals', and one in ten was off by a factor of 2. None of those was a metal or a magnet, or held hydrogen."}, "notes": ["The crystal is taken as perfectly ordered, and any mixing of its elements on one kind of site, as in a solid solution, would usually lower the conductivity, and greatly if their masses differ widely.", "The conductivity is a mean over directions, for the perfect lattice as it is at 0 K, whether or not that survives to this temperature.", "The force constants were fitted to the forces in 78 randomly displaced supercells, with Born charges found by perturbation theory with PBEsol+U, on the crystal as relaxed in that, with a U of 7 eV on Cu.", "The forces are those of the antiferromagnetic state that was calculated, at 0 K. Heat that the spins carry is left out, and so is their scattering of phonons. That scattering would lower the lattice's part, above all where the spins are disordered. In our test at 300 K, MnF₂, MnO and MnTe, and NiO and Fe₂O₃ with a U, came out at 0.7 to 1.4 times their measured conductivities, but Cr₂O₃ at 3.4 times.", "The strongest bonds set the cubic forces' share, which says little of a loosely held atom.", "The carriers' medians are weighted by the heat that each mode carries, and that of the free path needn't be the product of the other two. These medians follow whichever modes still carry the heat, so more scattering can raise them.", "The carriers' speed along a direction is only its part that way, and the figures that name no direction are of the mean.", "Branches are counted from the lowest at each wavevector.", "The phonons' mesh has 1,287 wavevectors, and a listed mode's share of the heat is that of all its equivalent wavevectors together. The modes nearest Γ also stand for the longer waves that the mesh misses, so their shares, and those of the lowest frequencies, depend on the mesh.", "Tunnelling between branches is in the conductivity, and is left out of the shares of the heat and of the medians.", "An element's sites are numbered in the order in which the structure lists them.", "The heat capacity and the diffusivity too are the vibrations' alone.", "Wavevectors q are in the reciprocal axes of the conventional cell.", "The values leave out spin–orbit coupling.", "The remaining notes are on the crystal's structure and ground state.", "r²SCAN can choose the wrong magnetic order, or give one to a crystal that really has none."], "caution": "The crystal's structure or ground state is in some doubt; see the notes after the results.", "values": {"conductivity_W_per_m_K": 9.9, "conductivity_by_axis_W_per_m_K": {"a": 12, "b": 11, "c": 9.6}, "principal_conductivities_W_per_m_K": [6.6, 9.3, 14], "isotopically_pure_conductivity_W_per_m_K": 9.9, "conductivity_in_100_nm_grains_W_per_m_K": 6.3, "conductivity_by_axis_within_one_100_nm_grain_W_per_m_K": {"a": 8.2, "b": 6.6, "c": 6.0}, "frequency_below_which_heat_is_carried_in_100_nm_grains_cm-1": {"50%": 83, "90%": 302}, "percent_of_heat_by_the_lowest_three_branches_in_100_nm_grains": 63, "lattice_thermal_diffusivity_mm2_per_s": 3.9, "isochoric_heat_capacity_MJ_per_m3_K": 2.5, "heat_carriers": {"median_free_path_nm": 41, "median_speed_km_per_s": 2.6, "median_lifetime_ps": 15, "percent_of_heat_capacity_that_carries_half_the_heat": 1.5}, "heat_carriers_along_the_best_direction": {"median_speed_km_per_s": 2.2, "median_lifetime_ps": 14, "percent_of_heat_capacity_that_carries_half_the_heat": 1.0}, "heat_carriers_along_the_worst_direction": {"median_speed_km_per_s": 1.5, "median_lifetime_ps": 10.0, "percent_of_heat_capacity_that_carries_half_the_heat": 1.6}, "frequency_below_which_heat_is_carried_cm-1": {"50%": 62, "90%": 234}, "percent_of_heat_by_frequency_cm-1": {"0 to 50": 38, "50 to 100": 35, "100 to 150": 8, "150 to 200": 7, "200 to 250": 3, "250 to 300": 2, "300 to 350": 2, "over 350": 5}, "percent_of_heat_by_branch": {"1": 27, "2": 23, "3": 25, "4": 1, "5": 3, "6": 4, "7 to 27": 16}, "modes_that_carry_the_most_heat": [{"branch": 1, "at": "q = (0, 1/11, 0)", "equivalent_wavevectors": 2, "frequency_cm-1": 15, "speed_km_per_s": 2.4, "lifetime_ps": 400, "percent_of_heat": 2.4}, {"branch": 3, "at": "q = (1/13, 0, 0)", "equivalent_wavevectors": 2, "frequency_cm-1": 38, "speed_km_per_s": 5.3, "lifetime_ps": 52, "percent_of_heat": 1.7}, {"branch": 3, "at": "q = (0, 1/11, 0)", "equivalent_wavevectors": 2, "frequency_cm-1": 33, "speed_km_per_s": 5.0, "lifetime_ps": 66, "percent_of_heat": 1.7}, {"branch": 3, "at": "q = (1/13, 1/11, 0)", "equivalent_wavevectors": 2, "frequency_cm-1": 41, "speed_km_per_s": 5.4, "lifetime_ps": 49, "percent_of_heat": 1.5}, {"branch": 1, "at": "q = (1/13, 0, 0)", "equivalent_wavevectors": 2, "frequency_cm-1": 15, "speed_km_per_s": 2.6, "lifetime_ps": 160, "percent_of_heat": 1.3}, {"branch": 3, "at": "q = (1/13, 1/11, 1/9)", "equivalent_wavevectors": 2, "frequency_cm-1": 54, "speed_km_per_s": 6.1, "lifetime_ps": 30, "percent_of_heat": 1.2}, {"branch": 3, "at": "q = (0, 0, 1/9)", "equivalent_wavevectors": 2, "frequency_cm-1": 31, "speed_km_per_s": 5.2, "lifetime_ps": 43, "percent_of_heat": 1.2}, {"branch": 2, "at": "q = (0, 1/11, 1/9)", "equivalent_wavevectors": 2, "frequency_cm-1": 21, "speed_km_per_s": 2.8, "lifetime_ps": 140, "percent_of_heat": 1.2}], "heat_capacity_weighted_anharmonic_linewidth_percent_of_frequency": 1.6, "cubic_forces_at_classical_thermal_displacements_percent_of_harmonic": 14, "four_phonon_percent_of_heat_carrying_phonons_scattering": 6, "tunnelling_percent_of_conductivity": 3}, "structure": {"cell": {"a": 3.85, "b": 5.157, "c": 6.447, "alpha": 67.7, "beta": 79.51, "gamma": 71}, "sites": [["Cu", "1a", 0, 0, 0], ["Ta", "2i", 0.1672, 0.2759, 0.3627], ["O", "2i", 0.0128, 0.6831, 0.2949], ["O", "2i", 0.241, 0.2029, 0.1032], ["O", "2i", 0.3141, 0.8219, 0.5727]], "relaxed_in": "r²SCAN", "starting_structure": "a calculated one from the Open Quantum Materials Database"}, "ground_state": {"method": "r²SCAN", "program": "dft", "energy_above_hull_meV_per_atom": 62, "magnetic_order": "antiferromagnetic"}, "notes_on_the_results": {"notes": ["The direction of the lowest principal value lies 22° from the normal to a and b.", "The conductivity would be 7% higher without four-phonon scattering, and unchanged in the relaxation-time approximation.", "Our own correction for the longest sound waves, which phono3py's mesh samples poorly, gives 11% of the conductivity.", "The grains' walls are taken to scatter every phonon. The conductivity in grains includes 0.26 W/(m K) of tunnelling, which was calculated again with the walls' scattering added to the modes' widths. The values by axis within one grain include tunnelling.", "By the fitted force constants, the lowest optical mode at Γ is 120 cm⁻¹, moving the atoms mostly along a, with 78% of its kinetic energy on Cu and 17% on Ta; and the lowest mode of the waves that double the cell, at q = (1/2, 0, 1/2), is 29 cm⁻¹, with 59% of its kinetic energy on Cu and 31% on O (19% on O2). Under 40 cm⁻¹ the fit can be off by tens of cm⁻¹, and can hide a weak instability. A mode can be low because its atoms are heavy, so these shares needn't show which atom is held most loosely.", "A separate calculation of its harmonic spectrum, by frozen waves, found no imaginary mode at its own wavevectors.", "The remaining notes are on the crystal's structure and ground state.", "Another structure of this formula, one from OQMD in space group Pmmm, lies 60 meV per atom below the crystal.", "Another structure of this formula, one from the Materials Project in space group P4_2/mnm, lies 22 meV per atom below the crystal.", "A non-collinear magnetic order, of which none was calculated, is likely to be lower.", "Without a U, the gap in r²SCAN of a compound with moments on an open d shell can be several times too narrow."]}, "run_times": {"this_property": ["Drawing of randomly displaced supercells: 2 s on 4 vCPUs (AMD EPYC).", "r²SCAN single point, 82 runs (spin-polarised): from 16 s (54 atoms, 12 k-points) to 1.8 min (90 atoms, 12 k-points) on 16 vCPUs, summing to 66 min.", "PBEsol+U single point, 4 runs (18 atoms, spin-polarised): from 9 s to 23 s (both of those: 40 k-points) on 4 vCPUs, summing to 61 s.", "PBEsol+U single point (18 atoms, 196 k-points, spin-polarised): 22 s on 16 vCPUs (Intel Xeon).", "PBEsol+U search for the lowest filling of the orbitals, 2 runs (18 atoms, 12 k-points, spin-polarised, light settings): 8 to 27 s each on 4 vCPUs (Intel Xeon).", "PBEsol+U relaxation (18 atoms, 40 k-points, spin-polarised, 6 steps): 8 s on 16 vCPUs (AMD EPYC).", "PBEsol+U single point with band energies, 3 runs (18 atoms, 196 k-points, spin-polarised): from 19 s (bands at 53 k-points) to 26 s (bands at 30 k-points) on 16 vCPUs (Intel Xeon), summing to 70 s.", "PBEsol+U DFPT permittivity and Born charges with their ground state (18 atoms, 80 k-points, further k-points of its own for the field's response, spin-polarised): 41 s on 16 vCPUs (Intel Xeon).", "phono3py and FourPhonon, phonon Boltzmann transport with three-phonon scattering and randomly sampled four-phonon processes, after a fit of force constants to given forces (9 atoms, 1,287 three-phonon q-points): 8.3 min on 16 vCPUs (AMD EPYC).", "Together these used 21 vCPU-hours."]}}